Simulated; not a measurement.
{"formula": "Ti2FeGa3", "space_group": "P6_3/mmc", "property": "plasma frequency and Fermi velocity", "method": {"name": "r²SCAN", "program": "The DFT code and BoltzTraP2 26.3.1", "known_error": "In our tests on 28 metals, its plasma frequencies missed the measured ones by 13% in the median and were mostly too high, most of all in the magnets Fe and FeSn, at 1.7 and 2.6 times the measured."}, "notes": ["BoltzTraP2 interpolated the bands from 702 irreducible k-points. The sums over the Fermi surface are at 300 K, without spin–orbit coupling, averaged over magnetic domains. The plasma frequency is Drude's, unscreened. All electrons are taken to have one mean free path λ, which isn't calculated. Correlations that make electrons heavier are left out.", "These are the figures of the magnetic order that is given, and can change much with that order.", "The remaining notes are on the crystal's structure and ground state.", "r²SCAN puts the magnetic metals Cr, Fe and Co too low in energy beside many of their compounds, so one that has been made can seem unstable, most of all where that element is among its competing phases.", "A non-collinear magnetic order, of which none was calculated, may be lower.", "r²SCAN can give a metal moments that are too large, or that the real one lacks, and can choose the wrong order."], "caution": "The crystal's structure or ground state is in some doubt; see the notes after the results.", "structure": {"cell": {"a": 5.028, "c": 8.014}, "sites": [["Ti", "4f", "1/3", "2/3", 0.0586], ["Fe", "2a", 0, 0, 0], ["Ga", "6h", 0.8308, 0.6616, 0.25]], "relaxed_in": "r²SCAN", "starting_structure": "a calculated one from the Alexandria database"}, "values": {"plasma_frequency_eV": 2.14, "rms_fermi_velocity_1e5_m_per_s": 2.0, "resistivity_times_mean_free_path_1e-16_ohm_m2": 23.1, "lowest_plasma_frequency_eV": 1.84, "highest_plasma_frequency_eV": 2.65, "resistivity_times_mean_free_path_along_best_axis_1e-16_ohm_m2": 14.5, "resistivity_times_mean_free_path_along_worst_axis_1e-16_ohm_m2": 32.9}, "ground_state": {"method": "r²SCAN", "program": "dft", "energy_above_hull_meV_per_atom": 56, "magnetic_order": "antiferromagnetic"}, "notes_on_the_results": {"notes": ["The plasma frequency is 1.84 eV in the ab plane and 2.65 along c, with a root mean square of 2.14. On their own k-mesh, these sums have 0.65 states per eV and atom at the Fermi level.", "The resistivity times λ is 32.9 × 10⁻¹⁶ Ω m² in the ab plane and 14.5 along c, with a harmonic mean of 23.1.", "The remaining notes are on the crystal's structure and ground state.", "In its magnetic order, a distortion strains the crystal by up to 0.2%, which is averaged out in the structure that is given."]}, "run_times": {"this_property": ["r²SCAN single point with band energies, 8 runs (24 atoms, 240 k-points, spin-polarised): from 52 s (bands at 52 k-points) to 4.1 min (bands at 320 k-points) on 16 vCPUs, summing to 14 min.", "BoltzTraP2, band interpolation and Boltzmann transport, 4 runs (24 atoms, 24 bands): from 5 s (52 irreducible k-points) to 10 s (702 irreducible k-points) on 4 vCPUs (AMD EPYC), summing to 30 s.", "Together these used 3.8 vCPU-hours."]}}